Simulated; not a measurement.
{"formula": "Cr2Ni9Zn", "space_group": "P4/mmm", "property": "Bader charges", "method": {"name": "r²SCAN, with Bader's analysis of the density", "program": "our DFT code", "known_error": "In our tests on over 100 crystals, our DFT code's and VASP's mean charges of an element differed by 0.01 e in the median, and by about 0.3 e at most, in perchlorates, where our DFT code's match a calculation with all the electrons."}, "notes": ["Sites are numbered by element in the order of the structure's list, and are given only where an element's atoms differ by 0.05 e or more.", "A Bader charge is not an oxidation state: in a salt it's usually smaller, and in an alloy it also counts how the atoms share the space.", "Our own script averages the atoms' charges, and gives any maximum of the density on a bond between two like atoms of a non-metal or metalloid to those atoms.", "Electrons between the atoms, as in an electride, count as an atom's unless the density has a maximum there.", "The remaining notes are on the crystal's structure and ground state.", "r²SCAN puts the magnetic metals Cr, Fe and Co too low in energy beside many of their compounds, so one that has been made can seem unstable, most of all where that element is among its competing phases.", "r²SCAN can give a metal moments that are too large, or that the real one lacks, and can choose the wrong order."], "caution": "The crystal's structure or ground state is in some doubt; see the notes after the results.", "structure": {"cell": {"a": 3.521, "c": 10.616}, "sites": [["Cr", "2g", 0, 0, 0.3319], ["Ni", "1c", 0.5, 0.5, 0], ["Ni", "2e", 0, 0.5, 0.5], ["Ni", "2h", 0.5, 0.5, 0.3329], ["Ni", "4i", 0, 0.5, 0.1674], ["Zn", "1a", 0, 0, 0]], "relaxed_in": "r²SCAN", "starting_structure": "a calculated one from the Alexandria database"}, "values": {"mean_charges_e": {"Cr": 0.86, "Ni": -0.22, "Zn": 0.31}, "charges_of_unlike_sites_e": {"Ni1": -0.09, "Ni2": -0.28, "Ni3": -0.28, "Ni4": -0.2}, "mean_basin_volumes_Å3": {"Cr": 9.7, "Ni": 11.3, "Zn": 10.4}}, "ground_state": {"method": "r²SCAN", "program": "our DFT code", "energy_above_hull_meV_per_atom": 16, "magnetic_order": "ferrimagnetic", "kind_of_order_is_decided_in_this_method": false}, "notes_on_the_results": {"notes": ["The remaining notes are on the crystal's structure and ground state.", "The magnetic order is undecided, since the lowest states are too close to rank with confidence."]}, "run_times": {"this_property": ["Our DFT code, r²SCAN single point with Bader charges (12 atoms, 800 k-points, spin-polarised): 45 s on 16 vCPUs (AMD EPYC)."]}}